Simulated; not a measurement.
{"formula": "CdSbP", "space_group": "C2", "property": "point defect", "of": {"defect": "interstitial H"}, "method": {"name": "DD-RSH-CAM supercell at one k-point, with the atoms held where r²SCAN+rVV10 left them after a search in PBEsol, and corrected for its size", "program": "VASP 6.6.1, with our DFT code for the band gap and the permittivities, and pydefect 0.10.1 for the correction", "known_error": "Hydrogen's levels were 0.13 eV from measured ones on average in eight semiconductors."}, "notes": ["Charges from +1 to −1 were calculated, in a supercell of 48 atoms whose images lie 11.5 Å apart. There, at one mean-value k-point, away from Γ, VASP relaxed 13 defect structures with PBEsol, and then, with r²SCAN+rVV10, the best at each charge that the defect held. A relaxation stops, often at its first step in the second functional, once it is predicted to gain under 4 meV more in the first or 8 meV in the second, and that gain is counted. One that runs out of steps may have up to 50 meV left. The size correction (after Kumagai and Oba) uses a static permittivity of 19 to 24 by axis.", "VASP then ran DD-RSH-CAM on three of the defect's structures and on the perfect cell, with the atoms held. Those are the states that were stable in r²SCAN or might become so, and the hybrid hasn't tested any other charge. The valence-band top is the perfect cell's highest level, moved by r²SCAN's step from its k-point to the true top, and the gap of 0.7 eV is DD-RSH-CAM's by our DFT code. These values leave out spin–orbit coupling, which hardly changes the ground state's gap. DD-RSH-CAM's share of exact exchange falls from 100% at short range to 6% at long range, which is the inverse of the crystal's electronic permittivity, and is half way between at 0.4 Å.", "Only its likeliest places were calculated, so a lower one may have been missed. Only the nearest neighbours are listed, so longer bonds may be left out.", "A shallow level's depth isn't the hybrid's own, since the model takes its mass and permittivity from the study in r²SCAN."], "caution": "The crystal's structure or ground state is in some doubt; see the notes after the results.", "structure": {"cell": {"a": 4.75, "b": 11.494, "c": 6.212, "beta": 111.72}, "sites": [["Cd", "2a", 0, 0, 0], ["Cd", "2b", 0, 0.3053, 0.5], ["Sb", "4c", 0.0273, 0.6653, 0.7815], ["P", "4c", 0.1934, 0.358, 0.1681]], "relaxed_in": "r²SCAN+rVV10", "starting_structure": "a calculated one from the Alexandria database"}, "values": {"host_band_gap_eV": 0.65, "stable_charges": [1, 0], "transition_levels": [{"charges": "+1/0", "above_valence_band_eV": 0.65, "below_conduction_band_eV": 0.0, "kind": "shallow donor"}]}, "ground_state": {"method": "r²SCAN+rVV10", "program": "our DFT code", "energy_above_hull_meV_per_atom": 64, "magnetic_order": "none"}, "repeats": [{"of": "the study of a defect in DD-RSH-CAM", "report": ["Our DFT code repeated one DD-RSH-CAM run for each charge that counts, on the structure that was picked from VASP's runs, with its own PAW files. Counting from the valence-band top, it has (+1/0) shallow, under 0.01 eV from the conduction-band bottom by a hydrogen-like model (shallow, under 0.01 eV from the conduction-band bottom by a hydrogen-like model). VASP's values are in brackets. Any hydrogen-like estimate comes from our DFT code's own mass. The gap, the step from the supercell's k-point to the true valence-band top and the permittivity weren't repeated. Our DFT code's orbitals weren't examined, so VASP's runs decide which states count. A shallow level is a hydrogen-like estimate, and the search for a deeper state wasn't repeated.", "VASP finds no acceptor level, and the states that our DFT code repeated give none.", "The repeat doesn't remove any doubt that the notes give."], "run_times": {"this_calculation": ["Our DFT code, DD-RSH-CAM single point, 3 runs (1 k-point): from 4.8 min to 7.0 min (both of those: 49 atoms, charged cell) on 16 vCPUs (Intel Xeon), summing to 18 min.", "pydefect, finite-size charge corrections, 2 runs: 3 s each on 4 vCPUs (AMD EPYC).", "Our DFT code, r²SCAN+rVV10 single point with band energies (6 atoms, 180 k-points, bands at 26 k-points): 20 s on 4 vCPUs (Intel Xeon).", "Together these used 4.9 vCPU-hours."]}}], "notes_on_the_results": {"notes": ["As the Fermi level rises through the gap, the defect's charge goes from +1 to 0. (+1/0) is shallow: no deeper state of its electron was found, and a hydrogen-like model with a calculated band mass of 0.24 free-electron masses binds it by under 0.01 eV. No negative state was found to be stable in the gap (though the crossing (+1/−1) lies only 0.41 eV inside the conduction band).", "Counting from the valence-band top, the study from r²SCAN+rVV10's energies, in HSE06's gap of 0.7 eV, has (+1/0) shallow, under 0.01 eV from the conduction-band bottom by a hydrogen-like model.", "At a charge of +1, it has 1 P at 1.44 Å, and one Cd atom has moved 0.9 Å away from it.", "In DD-RSH-CAM some of the charge is in a band at a charge of 0, so that state is left out.", "These further numbers aren't settled. A state at a charge of 0 isn't counted, since some of the charge is in a band. If it is counted, then by DD-RSH-CAM's own states, at +1, 0 and −1, (+1/0) lies 0.70 eV inside the conduction band. The energy of so spread an electron depends on the cell. At its one k-point, the perfect crystal's lowest empty level lies 0.91 eV above the conduction-band bottom, and the electron gains up to 0.12 eV by exchange with itself.", "The remaining notes are on the crystal's structure and ground state.", "In r²SCAN+rVV10, a gap as narrow as this crystal's is often half the real one, or less."]}, "run_times": {"this_property": ["Our DFT code, r²SCAN DFPT permittivity and Born charges with their ground state (6 atoms, 160 k-points, 1,089-point k-mesh for the density and further k-points of its own for the field's response): 2.4 min on 16 vCPUs (Intel Xeon).", "Our DFT code, RPA@r²SCAN dielectric matrix at one q-point with its ground state (6 atoms, 3 k-points, 657 empty bands, 150 eV screening cutoff): 13 s on 16 vCPUs (Intel Xeon).", "Our DFT code, DD-RSH-CAM single point (6 atoms, 108 k-points): 71 s on 16 vCPUs (Intel Xeon).", "Our DFT code, DD-RSH-CAM's screened stand-in single point with band energies (6 atoms, 108 k-points, bands at 7 k-points): 72 s on 16 vCPUs (AMD EPYC).", "Our DFT code, r²SCAN single point, 2 runs (6 atoms): 9 s (60 k-points) and 45 s (240 k-points) on 4 vCPUs.", "Our DFT code, r²SCAN single point with band energies, 4 runs (6 atoms, 160 k-points): from 8 s (bands at 20 k-points) to 34 s (bands at 244 k-points) on 4 vCPUs (Intel Xeon), summing to 75 s.", "Our DFT code, HSE06 single point with band energies (6 atoms, 108 k-points, bands at 7 k-points): 2.8 min on 16 vCPUs (Intel Xeon).", "Our DFT code, r²SCAN single point with band energies (6 atoms, 180 k-points, bands at 4 k-points): 12 s on 4 vCPUs (Intel Xeon).", "Our DFT code, r²SCAN DFPT Γ-point phonons, permittivity and Born charges with their ground state (6 atoms, 160 k-points, 1,089-point k-mesh for the density and further k-points of its own for the field's response): 6.4 min on 16 vCPUs (Intel Xeon).", "pydefect, finite-size charge corrections, 15 runs: 2 to 4 s each on 4 vCPUs, summing to 36 s.", "Its runs, timed or not, include those on the perfect crystal, and the semilocal search for the defect's structures."]}}